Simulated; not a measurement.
{"formula": "NaMgIrH6", "space_group": "P-43m", "property": "refractive index and optical absorption", "method": {"name": "r²SCAN by independent particles, moved to HSE06's gap, without excitons, local fields, phonons or spin–orbit coupling", "program": "dft", "known_error": "In our tests on 54 crystals with direct gaps over 1.2 eV, it missed the refractive index measured below the gap by 3% on average, while Abbe numbers were about a quarter too high, and absorption near the edge was often only half the measured."}, "notes": ["If p, d or f levels of Ir form a band edge, spin–orbit coupling mixes them, which can brighten a weak or forbidden transition, though not one that parity forbids.", "If this gap lies between the filled and the empty d levels of Ir, excitations within that shell can absorb light far below it.", "The onsets share the error of HSE06's gap. In our tests on nine compounds of Pd, Pt or Ir without moments, none an oxide, fluoride or chloride, HSE06 missed the measured gap by 0.3 eV on average, either way.", "The remaining notes are on the crystal's structure and ground state.", "The gap in r²SCAN is typically 20 to 30% too narrow, by our tests.", "With spin–orbit coupling a gap in r²SCAN is usually too narrow, so it needn't be nearer the real one than the gap without."], "caution": "Some of these results are doubtful; see the notes after them.", "structure": {"cell": {"a": 6.877}, "sites": [["Na", "1a", 0, 0, 0], ["Na", "3d", 0.5, 0, 0], ["Mg", "1b", 0.5, 0.5, 0.5], ["Mg", "3c", 0, 0.5, 0.5], ["Ir", "4e", 0.2673, 0.2673, 0.2673], ["H", "12i", 0.2594, 0.2594, 0.5063], ["H", "12i", 0.2637, 0.2637, 0.0252]], "relaxed_in": "r²SCAN", "starting_structure": "a guess, made by putting other elements into another crystal's structure, and relaxing or resizing it with learned potentials"}, "values": {"refractive_index_at_long_wavelengths": 1.99, "electronic_permittivity": 3.96, "refractive_index_at_589_nm": 2.03, "abbe_number": 34, "onset_of_direct_absorption_at_1_per_μm_eV": 5.53, "onset_above_band_gap_eV": 0.71, "onset_of_direct_absorption_at_10_per_μm_eV": 6.04, "direct_absorption_at_589_nm_per_μm": 0, "efficiency_of_an_ideal_solar_cell_0.5_μm_thick_by_direct_absorption_percent": 0.0}, "ground_state": {"method": "r²SCAN", "program": "dft", "energy_above_hull_meV_per_atom": 0, "magnetic_order": "none"}, "notes_on_the_results": {"notes": ["Every transition is moved up by 0.86 eV, which makes the least direct gap 5.04 eV, as in HSE06. The band gap in HSE06 is 4.83 eV, and without phonons nothing is absorbed between the two.", "The transition across r²SCAN's least direct gap, at Γ, is weak: its Kane energy 2|p|²/m is 0.07 eV, as a mean over polarisations. Several states lie at each end, and the Kane energy is summed over those at one end. The first transition at that point whose mean Kane energy is 1 eV or more lies 1.46 eV higher.", "Direct absorption that is under 1 per μm, but can still matter in a thick piece, begins at the least direct gap of 5.04 eV.", "Up to 12 eV, the mean ε₂, smoothed by 0.1 eV, has peaks of 7.3 at 6.8 eV, 6.5 at 8.9 eV and 7.0 at 10.3 eV.", "Spin–orbit coupling, which is left out, narrows the least direct gap by 0.20 eV, and may move the onsets by as much."]}, "run_times": {"this_property": ["HSE06 single point with band energies (36 atoms, 3×3×3 k-mesh, bands at 4 k-points): 56 s on 16 vCPUs (Intel Xeon).", "r²SCAN single point with independent-particle optics (36 atoms, 54 k-points, 187 bands, k·p interpolation between the k-points): 35 s on 4 vCPUs (Intel Xeon).", "r²SCAN single point with independent-particle optics (36 atoms, 54 k-points, 1 k-point for the optics, 73 empty bands): 46 s on 4 vCPUs (Intel Xeon).", "Together these used 20 vCPU-minutes."]}}